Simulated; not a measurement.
{"formula": "Rh2Ga9", "space_group": "P2_1/c", "property": "orbital make-up of the electronic states", "method": {"name": "r²SCAN, with Löwdin's projections of the states", "program": "our DFT code", "known_error": "In our tests on 61 crystals, our DFT code and VASP agreed within 0.05 eV on a centre and 1 point on a share nine times in ten, but another choice of orbitals often changes a share by 10 to 60% of itself, and typically moves a centre by 0.1 eV, or by 0.3 for an early metal's d and 0.7 for a metal's p."}, "notes": ["Our DFT code projects the states on free atoms' orbitals, made orthogonal by Löwdin's method, and our own script averages over energy, so counts and shares are approximate.", "A shell's centre is the mean energy of the middle 80% of its filled states, over all its element's atoms, and its marks are the means around their 10% and 90% points. Its count includes its share of the bonds, so a formally empty shell has one too.", "Energies are from the Fermi level, and states are counted down to −12 eV, or −17 for Ga 4s and Ga 4p. A shell may have gaps between its marks, so its centre is a mean and needn't be a level. Weight in a distant band can pull a mark far out, and the centre too.", "Densities of states are of both spins, and are converged to about 5%, except beside narrow peaks and in dips. Those at the Fermi level are averaged over about 0.1 eV, so beside a steep edge they take in its tail.", "The rest of the states lies in shells that aren't named, such as most elements' outer s, or in no orbital, as between the atoms. Most metals' empty p shells aren't projected on, so their neighbours' counts and shares take in part of that weight."], "structure": {"cell": {"a": 6.405, "b": 6.397, "c": 8.773, "beta": 92.89}, "sites": [["Rh", "4e", 0.2606, 0.1306, 0.8311], ["Ga", "2a", 0, 0, 0], ["Ga", "4e", 0.0999, 0.7066, 0.2193], ["Ga", "4e", 0.2175, 0.1065, 0.5426], ["Ga", "4e", 0.3914, 0.6922, 0.4963], ["Ga", "4e", 0.396, 0.0024, 0.2744]], "relaxed_in": "r²SCAN", "starting_structure": "a calculated one from the Materials Project"}, "values": {"filled_shells": {"Rh 4d": {"electrons_per_atom": 8.3, "centre_eV": -3.38, "lower_mark_eV": -5.4, "upper_mark_eV": -1.6}, "Ga 4s": {"electrons_per_atom": 1.1, "centre_eV": -6.32, "lower_mark_eV": -10.3, "upper_mark_eV": -1.8}, "Ga 4p": {"electrons_per_atom": 1.9, "centre_eV": -4.2, "lower_mark_eV": -9.2, "upper_mark_eV": -0.9}}, "states_at_the_fermi_level_per_eV_per_atom": 0.22, "mean_states_per_eV_per_atom_in_ranges_from_the_fermi_level": {"−1.5 to 0 eV": 0.34, "−0.3 to 0 eV": 0.24, "0 to 0.3 eV": 0.2, "0 to 1.5 eV": 0.28}, "shares_at_the_fermi_level_percent": {"Ga 4p": 62, "Ga 4s": 18, "Rh 4d": 16, "the rest": 3}, "states_at_the_fermi_level_per_eV_per_atom_of_its_element": {"Rh 4d": 0.19, "Ga 4s": 0.049, "Ga 4p": 0.17}}, "ground_state": {"method": "r²SCAN", "program": "our DFT code", "energy_above_hull_meV_per_atom": 8, "magnetic_order": "none"}, "notes_on_the_results": {"notes": ["Within 1.5 eV of the Fermi level the density of states, per eV and atom and averaged over about 0.1 eV, is highest (0.54) at the lower end of that range. Within 1.5 eV of the Fermi level it is lowest (0.19) at +0.25 eV."]}, "run_times": {"this_property": ["Our DFT code, r²SCAN single point with density of states (22 atoms, 144 k-points, 968-point k-mesh for the density of states): 2.2 min on 16 vCPUs (AMD EPYC)."]}}